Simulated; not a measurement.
{"step": "MoO2Cl2* + SiH3* → MoO2Cl* + SiH3Cl*", "face": "Mo(321)", "about": "Part of a network of reactions for the thermal atomic layer deposition of Mo on itself. The slab was cut from the crystal at rev-vdW-DF2's lattice (a = 3.149 Å), and is 8.2 Å thick, with its lowest 45% of atoms held. It has narrow (110) terraces, between close-packed steps. In rev-vdW-DF2's tests of this slab with Cl, CO and an adatom, a finer k-mesh than the energies' moved an energy of adsorption by up to 0.02 eV (0.9%), a wider cell (where the site was the same) by 0.010 eV (0.5%), and more held layers by 0.007 eV (0.4%), where the percentages are of those energies' mean size.", "method": "Plane-wave PAW DFT in our DFT code. rev-vdW-DF2 made the structures and vibrations, from starts that learned potentials proposed, and r²SCAN+rVV10, optB88-vdW and RPBE are single points on those structures. optB88-vdW is close kin to rev-vdW-DF2, so their agreement shows little, and RPBE has no dispersion, so it binds large fragments too weakly. A star marks what is adsorbed. Each fragment is alone in its cell on a clean face, where a film that grows is crowded and rough. Energies are electronic, with no zero-point energy unless they say so. The slab is Mo66, with its lowest 30 atoms held, in a cell of 1.11 nm² by 25 Å, with a dipole correction. Its k-mesh is 2×2 shifted for structures and 3×3 for energies, which are extrapolated from a Gaussian smearing of 0.2 eV. Each energy had a search for lower electronic states. rev-vdW-DF2's also tested for a magnet, and the other methods have spin only where it found one. Wavenumbers are with the slab held still, so by the reduced mass the stretch of a bond to one of its atoms is too low, by up to about half where that atom is much the lighter. Reactants and products are each at their lowest found, and apart, from runs that aren't among those timed here. For a metal complex that any cycle doses, a whole silane, H2, O2, O3 and N2O, that is only among the forms in which it lands from the gas. Atoms count as bonded within 1.22 times the sum of their covalent radii plus 0.1 Å, and hollows of different stacking aren't told apart.", "search": "The learned potential PET-MAD began 36 scans and 80 guesses with the bonds half made, and refined the lowest. Another learned potential climbed from 32 copies of the lowest tops. DFT tried 1 of the lowest paths, and a lower one may exist. Moves between sites and conformers are taken to be faster than the step. One calculator jumped between all these structures, which is the likely cause of any warning on its trajectory's energy.", "known_errors": ["Against 15 barriers of small molecules on Ru, Rh, Ir and NiAl, derived from measurements (three are those of functionals that match molecular beams, one of them RPBE), the mean absolute error was 0.41 eV (46% of the mean size) in rev-vdW-DF2, 0.50 (55%) in r²SCAN+rVV10, 0.35 (39%) in optB88-vdW and 0.16 (18%) in RPBE. On average rev-vdW-DF2 put the 7 from the gas 0.56 eV (77%) too low, the 5 splittings on the surface 0.29 eV (31%) too low and the 3 recombinations 0.28 eV (22%) too high. In rev-vdW-DF2, 29 differences between them of over 0.2 eV (0.87 on average) were 58% off, and 86% had the right sign. So rev-vdW-DF2 missed our pass mark (0.2 eV and 25%, with differences under 50% off and 85% right in sign). RPBE met it. Trends between faces are barely tested. No measured case had a halogen, a precursor or a large ligand, or was on Mo or a silicide.", "In all 26 whole reactions that were checked against tabulated enthalpies (of metal halides, carbonyls and RuO₄), all four methods put the way from the gaseous precursor to the film too far uphill, by a mean 1.6 to 1.9 eV a molecule (47% to 57% of the mean size). Their spread doesn't show this error, and how it's shared among the steps is unknown.", "A random 162 steps were searched again on PET-MAD alone, about three times as hard and from another seed. In rev-vdW-DF2 its top was over 0.1 eV lower (about 14% of a typical barrier) in 24, and that much higher in 11. Only 10 of the lower ones were converged saddles that lead to the products, and those were at most 0.5 eV lower.", "As a test of the program alone, VASP made r²SCAN+rVV10 single points on the same structures for 1099 steps of smaller fragments without spin. Its barriers differed from our DFT code's by a mean 0.004 eV (0.6% of their mean size), and by at most 0.03."], "outcome": "On the lowest proposed path DFT couldn't converge this step's saddle, so the barrier is only an estimate, which may be too high or too low. The top is no stationary point: DFT relaxed it with its reacting coordinates held where PET-MAD's path was highest, and with springs on any other bond within the adsorbate that was about to part. ", "reaction_energy_eV": {"rev-vdW-DF2": 1.15, "r²SCAN+rVV10": 1.32, "optB88-vdW": 1.12, "RPBE": 1.11, "range": "0.21 eV, 18% of their mean size (0.20 eV without RPBE)", "signs": "agree"}, "in_rev-vdW-DF2": {"apart": {"MoO2Cl2*": "Mo to 6 Mo; Cl to 1 Mo; Cl to 2 Mo; O to 2 Mo (×2)", "SiH3*": "Si to 6 Mo; H to 1 Mo (×2)", "MoO2Cl*": "Mo to 6 Mo; Cl to 1 Mo; O to 3 Mo; O to 2 Mo", "SiH3Cl*": "Si to 4 Mo; H to 1 Mo (×2); Cl to 1 Mo"}, "at_the_top": {"bonds_to_the_slab_Å": {"Mo1–Mo(s)": [2.53, 2.59, 2.65, 3.12, 3.45], "Cl2–Mo(s)": [2.66], "Cl3–Mo(s)": [2.51], "O4–Mo(s)": [2.03, 2.04], "O5–Mo(s)": [2.05, 2.14, 2.24], "Si6–Mo(s)": [2.42, 2.53, 3.04], "H7–Mo(s)": [1.87], "H8–Mo(s)": [1.82]}, "own_bonds_Å": {"Mo1–Cl2": 2.38, "Mo1–O4": 2.18, "Mo1–O5": 2.02, "Cl3–Si6": 2.44, "Si6–H7": 1.7, "Si6–H8": 1.78, "Si6–H9": 1.49}, "bader_charge_e": -2.66, "bader_charges_e": {"Mo1": 0.91, "Cl2": -0.6, "Cl3": -0.64, "O4": -1.07, "O5": -1.11, "Si6": 1.43, "H7": -0.53, "H8": -0.43, "H9": -0.62}, "work_function_eV": {"clean": 4.45, "with_it": 4.58}, "d_band_centre_of_the_bonded_atoms_when_clean_eV": -0.2, "largest_move_of_a_slab_atom_Å": 0.21, "wavenumbers_cm-1": "321i 26i 62 74 96 100 130 159 175 205 223 238 261 295 341 345 411 418 489 543 602 651 813 1048 1425 1534 2146"}}, "notes": ["Past the top further bonds part, to give MoO2Cl* + SiH2Cl* + H*, so the path doesn't end at the equation's products, and any backward rate follows only from detailed balance."], "run_times": ["a search for a fragment's poses with the learned potential PET-MAD (71 atoms): 1,228 s on 16 vCPUs (AMD EPYC).", "a search for a step's saddles with the learned potential PET-MAD (75 atoms): 2,358 s on 16 vCPUs (Intel Xeon).", "rev-vdW-DF2 search for a saddle and its ends in our DFT code, with the learned potential PET-MAD choosing the steps (75 atoms): 2,827 s on 16 vCPUs (AMD EPYC).", "rev-vdW-DF2 relaxation of a slab in our DFT code (66 atoms): 29 s on 16 vCPUs (AMD EPYC).", "rev-vdW-DF2 single point on a slab in our DFT code, with a search for lower electronic states, 3 runs (66 to 75 atoms): 16 to 1,451 s each on 16 vCPUs (AMD EPYC, Intel Xeon).", "r²SCAN+rVV10 single point on a slab in our DFT code, with a search for lower electronic states, 2 runs (66 to 75 atoms): 117 to 194 s each on 16 vCPUs (AMD EPYC).", "optB88-vdW single point on a slab in our DFT code, with a search for lower electronic states, 2 runs (66 to 75 atoms): 36 to 124 s each on 16 vCPUs (AMD EPYC).", "RPBE single point on a slab in our DFT code, with a search for lower electronic states, 2 runs (66 to 75 atoms): 34 to 61 s each on 16 vCPUs (AMD EPYC, Intel Xeon).", "searches for saddles and their ends with a learned potential, and not DFT (75 atoms): 25 s on one shared H100.", "rev-vdW-DF2 force constants of an adsorbate by finite differences in our DFT code, 2 runs (75 atoms): 840 to 2,105 s each on 16 vCPUs (Intel Xeon)."]}